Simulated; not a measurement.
{"material": "ScRh on α-Ga₂O₃(0001)", "family": "contacts to zinc oxide and gallium oxide", "design": {"semiconductor": "alpha-Ga2O3", "face": "(0001)", "contact": "ScRh"}, "name": "ScRh on α-Ga₂O₃(0001)", "semiconductor": "alpha-Ga2O3", "semiconductor_face": "(0001)", "contact": "ScRh", "contact_structure": "relaxed from COD 2310892", "contact_space_group": "Pm-3m", "spin": "none, so any magnetic order is left out", "terminating_element": null, "segregated_element": null, "method": "Periodic cells of alternating semiconductor and contact, each with two interfaces and its own orientation of the contact, which takes the strain. The learned potential PET-MAD chose each cell's endings and arrangement. Our DFT code then relaxed all but the semiconductor's middle in r²SCAN (PAW, 480 eV). A barrier joins r²SCAN's Fermi level to the bulk's HSE06 band edges through the electrostatic potential in that middle, with spin–orbit coupling in the valence edge. It and the interface energy are means of the cell's two interfaces. The interface energy is against the bulk semiconductor and the strained contact, whose strain energy is the learned potential's, at the chemical potentials given, which are in the middle of any range that is left free, and against the pure element for any added atoms. That with no reservoir has each cell at the potentials that favour it least, of those that the two crystals allow. A relaxation has settled once its forces are under 0.12 eV/Å and the next step promises under 0.03 eV, or once they are under 0.35 eV/Å and two steps have gained under 0.03 eV.", "check_against_measurements": {"summary": "This method failed its comparison with measurements on such contacts. Against published electron barriers of 28 contacts on ZnO and β-Ga₂O₃, it was 0.57 eV off (root mean square), and 0.28 eV too low on average. The difference between two contacts was 0.75 eV off, which is worse than the 0.25 eV of predicting none, as it makes barriers vary with the metal far more than measured ones do. Compounds and interface energies are unchecked. That comparison came before the search was made to favour stoichiometric faces, and a rerun of most of its cases was still worse than predicting none. The calculated gaps of ZnO and β-Ga₂O₃ are only 2.50 and 4.19 eV, against a measured 3.35 (as quoted in Allen's thesis, University of Canterbury, 2008) and 4.88 (as quoted by Mock et al., Physical Review B 96, 245205, 2017), so hole barriers are probably too low. So these values are this method's, and aren't known to be a real contact's.", "properties": {}}, "notes": ["every interface is clean and at 0 K; the search lets the outer 3 to 4 Å of each crystal mix, which for a reactive metal can take up most or all of the contact, as that may be only 11 Å thick", "the search is short and can miss the lowest arrangement, and the barriers have no image lowering or band bending", "the k-mesh is shifted to leave out the zone's centre, so states at a band's very edge aren't sampled; a negative barrier means that the Fermi level lies in the band, and its size is rough", "VASP supplied the band edges' small steps from the k-mesh to the true extrema, and the spin–orbit shift", "in choosing the cells, any more or less O than a stoichiometric face has was priced at whichever end of the semiconductor's range of chemical potentials favours it least"], "caution": "Some of these results are doubtful; see the notes after them.", "electron_barrier_eV": 0.28, "hole_barrier_eV": 4.34, "hse06_band_gap_eV": 4.62, "interface_energy_J_per_m2": -2.0, "interface_energy_with_no_reservoir_J_per_m2": -0.65, "values_are": "means over the cells", "cells_without_a_result": 0, "barrier_standard_error_eV": 0.42, "barrier_standard_error_is": "from the difference between a cell's two interfaces", "chemical_potentials_against_the_elements_eV": {"Ga": -2.59, "O": -1.72, "Sc": -1.09, "Rh": -1.09}, "cells": [{"contact_face": "(111)", "contact_strains_percent": [-4.9, -4.9], "area_angstrom2": 64.5, "formula": "Ga59O91Rh24Sc30", "electron_barrier_eV": 0.28, "hole_barrier_eV": 4.34, "interface_energy_J_per_m2": -2.0, "rough_electron_barriers_at_the_semiconductors_upper_and_lower_faces_from_the_field_in_its_middle_eV": [-0.13, 0.7], "k_mesh": [4, 4, 1], "largest_force_eV_per_angstrom": 0.082, "relaxation_settled": true, "thickest_mixed_layer_angstrom": 2.2, "contact_atoms": 54, "contact_atoms_over_3.6_angstrom_from_the_semiconductors": 22, "structure_from_the_learned_potential": {"lattice_angstrom": [[0.0, 8.633, 0.0], [-7.476, -4.317, 0.0], [0.645, -1.163, 37.216]], "species": ["Rh", "Rh", "Rh", "Rh", "Sc", "Sc", "Sc", "Sc", "Rh", "Rh", "Rh", "Rh", "Ga", "Ga", "Ga", "O", "Sc", "Sc", "Sc", "Sc", "Sc", "O", "O", "O", "O", "O", "O", "O", "O", "O", "Ga", "Ga", "Ga", "Ga", "Ga", "Ga", "O", "O", "O", "O", "O", "O", "O", "O", "O", "Ga", "Ga", "Ga", "Ga", "Ga", "Ga", "O", "O", "O", "O", "O", "O", "O", "O", "O", "Ga", "Ga", "Ga", "Ga", "Ga", "Ga", "O", "O", "O", "O", "O", "O", "O", "O", "O", "Ga", "Ga", "Ga", "Ga", "Ga", "Ga", "O", "O", "O", "O", "O", "O", "O", "O", "O", "Ga", "Ga", "Ga", "Ga", "Ga", "Ga", "O", "O", "O", "O", "O", "O", "O", "O", "O", "Ga", "Ga", "Ga", "Ga", "Ga", "Ga", "O", "O", "O", "O", "O", "O", "O", "O", "O", "Ga", "Ga", "Ga", "Ga", "Ga", "Ga", "O", "O", "O", "O", "O", "O", "O", "O", "O", "Ga", "Ga", "Ga", "Ga", "Ga", "Ga", "O", "O", "O", "O", "O", "O", "O", "O", "O", "Ga", "Ga", "Ga", "Ga", "Ga", "Ga", "O", "O", "O", "O", "O", "O", "O", "O", "O", "Sc", "Sc", "Sc", "Sc", "Sc", "Ga", "Ga", "Rh", "Rh", "Rh", "Rh", "Sc", "Sc", "Sc", "Sc", "Rh", "Rh", "Rh", "Rh", "Sc", "Sc", "Sc", "Sc", "Rh", "Rh", "Rh", "Rh", "Sc", "Sc", "Sc", "Sc", "Rh", "Rh", "Rh", "Rh", "Sc", "Sc", "Sc", "Sc"], "cartesian_positions_angstrom": [[-2.046, 7.236, -14.801], [-5.809, 0.727, -14.766], [-2.014, 2.92, -14.749], [-5.81, 5.115, -14.738], [-4.553, 2.942, -13.666], [-0.829, 5.112, -13.688], [-4.478, -1.389, -13.626], [-0.841, 0.694, -13.613], [-3.367, 0.884, -12.888], [-6.916, 2.88, -12.807], [-3.339, 5.038, -12.836], [-7.054, -1.401, -12.64], [-5.778, 0.726, -12.132], [-2.099, 2.933, -12.134], [-5.847, 5.044, -12.119], [-2.409, 6.918, -11.31], [-0.816, 5.971, -10.545], [-1.976, 0.134, -10.428], [-4.174, -1.851, -10.33], [-4.998, 2.913, -9.844], [-0.017, 2.865, -9.856], [-3.585, -0.036, -9.375], [-0.776, 7.408, -9.277], [-0.905, 4.492, -9.118], [-5.754, -1.488, -8.996], [-1.016, 1.367, -9.054], [-3.506, 5.629, -8.971], [-6.066, 1.438, -8.995], [-5.814, 4.44, -8.95], [-3.256, 2.75, -8.93], [-2.537, 4.318, -8.096], [-5.013, 0.057, -8.105], [-7.469, 4.32, -8.067], [-4.99, 5.72, -7.63], [-7.45, 1.419, -7.571], [-2.488, 1.536, -7.598], [-1.708, 5.669, -6.807], [-1.575, 0.034, -6.816], [-4.244, -1.313, -6.773], [-4.22, 1.311, -6.783], [-1.697, 3.037, -6.751], [-6.516, -0.003, -6.743], [-6.723, -2.997, -6.732], [-6.756, 2.994, -6.733], [-4.01, 4.322, -6.683], [0.01, 2.876, -5.881], [-2.504, -1.424, -5.945], [-4.992, 2.876, -5.891], [-4.974, -0.018, -5.294], [-7.477, -4.314, -5.272], [-2.504, 4.322, -5.279], [-3.24, -0.123, -4.513], [-0.765, 1.569, -4.504], [-3.47, 2.864, -4.5], [-5.742, 4.183, -4.49], [-3.249, 5.899, -4.508], [-5.965, -1.442, -4.496], [-0.761, 4.196, -4.503], [-5.74, 1.562, -4.518], [-0.986, 7.194, -4.516], [-2.492, 1.439, -3.657], [-4.984, -2.878, -3.657], [0.0, 5.755, -3.657], [0.0, 2.878, -3.064], [-2.492, -1.439, -3.064], [-4.984, 2.878, -3.064], [-6.72, 0.128, -2.24], [-1.736, 2.75, -2.24], [-6.498, -2.878, -2.24], [-1.736, 0.128, -2.24], [-4.228, -1.567, -2.24], [-1.513, 5.755, -2.24], [-4.228, 4.445, -2.24], [-6.72, 2.75, -2.24], [-4.005, 1.439, -2.24], [-4.984, 0.0, -1.417], [-7.476, -4.316, -1.417], [-2.492, 4.316, -1.417], [-2.492, 1.439, -0.823], [-4.984, 5.755, -0.823], [-7.476, 1.439, -0.823], [-0.757, 1.311, 0.0], [-5.741, -1.311, 0.0], [-0.979, 4.316, 0.0], [-3.249, 5.627, 0.0], [-0.757, 7.322, 0.0], [-3.471, 0.0, 0.0], [-5.741, 1.311, 0.0], [-3.249, 3.006, 0.0], [-5.963, 4.316, 0.0], [0.0, 2.878, 0.823], [-2.492, -1.439, 0.823], [-4.984, 2.878, 0.823], [-4.984, 0.0, 1.417], [-7.476, -4.316, 1.417], [-2.492, 4.316, 1.417], [-4.228, 1.567, 2.24], [-6.72, -0.128, 2.24], [-4.005, -1.439, 2.24], [-6.72, -2.75, 2.24], [-1.736, -0.128, 2.24], [-6.498, 2.878, 2.24], [-1.736, 5.884, 2.24], [-4.228, 4.188, 2.24], [-1.513, 2.878, 2.24], [-2.492, 1.439, 3.064], [-4.984, -2.878, 3.064], [0.0, 5.755, 3.064], [0.0, 2.878, 3.657], [-2.492, -1.439, 3.657], [-4.984, 2.878, 3.657], [-5.746, -1.568, 4.517], [-3.239, 0.126, 4.514], [-5.957, 1.437, 4.519], [-0.767, 7.057, 4.507], [-5.739, 4.442, 4.515], [-0.978, 1.45, 4.517], [-3.251, 2.752, 4.521], [-0.752, 4.438, 4.518], [-3.467, 5.766, 4.519], [-4.972, -0.004, 5.302], [-7.487, -4.322, 5.275], [-2.491, 4.323, 5.296], [-2.489, 1.457, 5.899], [-4.99, -2.874, 5.894], [0.007, 5.737, 5.887], [-6.739, 3.005, 6.723], [-3.994, 4.316, 6.746], [-4.223, 1.304, 6.762], [-1.522, 0.025, 6.76], [-4.243, -1.312, 6.766], [-1.706, 5.619, 6.772], [-6.714, -2.987, 6.775], [-1.718, 3.01, 6.803], [-6.509, -0.006, 6.797], [-5.005, 2.879, 7.465], [-2.492, -1.443, 7.508], [-7.462, -1.438, 7.615], [0.02, 0.042, 8.1], [-2.474, 4.315, 8.139], [-5.019, -0.027, 8.162], [-3.232, 5.878, 8.955], [-5.741, 4.181, 8.949], [-3.404, 2.833, 8.997], [-5.771, 1.538, 8.991], [-3.288, -0.125, 9.014], [-0.976, 7.294, 8.974], [-0.732, 1.594, 9.067], [-5.951, -1.444, 9.125], [-0.73, 4.207, 9.133], [-0.059, 5.865, 9.774], [-4.95, 5.71, 9.86], [-2.463, 1.393, 9.745], [-4.915, 2.839, 10.245], [-2.531, -1.394, 10.329], [-0.034, 2.928, 10.527], [-4.333, 4.348, 11.144], [-1.434, 5.94, 11.18], [-4.045, -1.786, 11.325], [-6.565, 2.566, 11.226], [-1.828, 0.181, 11.262], [-6.628, -2.894, 11.388], [-4.139, 1.493, 11.402], [-1.724, 2.923, 11.531], [-6.534, -0.336, 11.851], [-0.02, 8.414, 12.063], [-2.66, 4.705, 12.079], [-5.81, 1.291, 12.623], [-5.412, -1.868, 12.67], [-2.613, 1.503, 12.664], [-1.336, 6.14, 14.196], [-5.116, 3.922, 14.17], [-0.116, -0.398, 14.744], [-4.018, 1.759, 14.828], [-0.079, 4.016, 14.818], [-3.807, 5.939, 14.836], [-2.554, 3.819, 15.568], [-2.7, -0.375, 15.509], [-6.414, -2.532, 15.648], [-6.394, 1.757, 15.761], [-5.117, -0.429, 16.679], [-1.409, 1.708, 16.671], [-5.142, 3.934, 16.778], [-1.422, 6.106, 16.783], [-0.162, 3.901, 17.614], [-3.876, 1.739, 17.659], [-0.183, -0.381, 17.651], [-3.89, -2.561, 17.628], [-6.391, 1.759, 18.646], [-2.647, 3.909, 18.618], [-6.392, -2.56, 18.62], [-2.654, -0.406, 18.633], [-1.398, 1.761, 19.593], [-5.151, -0.415, 19.58], [-1.41, 6.066, 19.603], [-5.144, 3.924, 19.6], [-0.158, 3.907, 20.57], [-3.899, 1.756, 20.565], [-0.158, -0.396, 20.58], [-3.905, -2.56, 20.581], [-2.656, -0.394, 21.538], [-6.39, -2.568, 21.575], [-2.664, 3.908, 21.551], [-6.383, 1.756, 21.541]]}, "structure_relaxed_in_r2scan": {"lattice_angstrom": [[0.0, 8.633, 0.0], [-7.476, -4.317, 0.0], [0.655, -1.143, 37.203]], "species": ["Rh", "Rh", "Rh", "Rh", "Sc", "Sc", "Sc", "Sc", "Rh", "Rh", "Rh", "Rh", "Ga", "Ga", "Ga", "O", "Sc", "Sc", "Sc", "Sc", "Sc", "O", "O", "O", "O", "O", "O", "O", "O", "O", "Ga", "Ga", "Ga", "Ga", "Ga", "Ga", "O", "O", "O", "O", "O", "O", "O", "O", "O", "Ga", "Ga", "Ga", "Ga", "Ga", "Ga", "O", "O", "O", "O", "O", "O", "O", "O", "O", "Ga", "Ga", "Ga", "Ga", "Ga", "Ga", "O", "O", "O", "O", "O", "O", "O", "O", "O", "Ga", "Ga", "Ga", "Ga", "Ga", "Ga", "O", "O", "O", "O", "O", "O", "O", "O", "O", "Ga", "Ga", "Ga", "Ga", "Ga", "Ga", "O", "O", "O", "O", "O", "O", "O", "O", "O", "Ga", "Ga", "Ga", "Ga", "Ga", "Ga", "O", "O", "O", "O", "O", "O", "O", "O", "O", "Ga", "Ga", "Ga", "Ga", "Ga", "Ga", "O", "O", "O", "O", "O", "O", "O", "O", "O", "Ga", "Ga", "Ga", "Ga", "Ga", "Ga", "O", "O", "O", "O", "O", "O", "O", "O", "O", "Ga", "Ga", "Ga", "Ga", "Ga", "Ga", "O", "O", "O", "O", "O", "O", "O", "O", "O", "Sc", "Sc", "Sc", "Sc", "Sc", "Ga", "Ga", "Rh", "Rh", "Rh", "Rh", "Sc", "Sc", "Sc", "Sc", "Rh", "Rh", "Rh", "Rh", "Sc", "Sc", "Sc", "Sc", "Rh", "Rh", "Rh", "Rh", "Sc", "Sc", "Sc", "Sc", "Rh", "Rh", "Rh", "Rh", "Sc", "Sc", "Sc", "Sc"], "cartesian_positions_angstrom": [[-2.052, 7.228, -14.766], [-5.809, 0.723, -14.718], [-2.022, 2.906, -14.714], [-5.816, 5.101, -14.688], [-4.57, 2.929, -13.573], [-0.842, 5.082, -13.647], [-4.476, -1.414, -13.55], [-0.845, 0.696, -13.548], [-3.371, 0.863, -12.872], [-6.969, 2.863, -12.79], [-3.376, 4.982, -12.774], [-7.033, -1.393, -12.661], [-5.783, 0.729, -12.091], [-2.085, 2.918, -12.084], [-5.881, 5.038, -12.057], [-2.403, 6.994, -11.219], [-0.837, 5.97, -10.565], [-1.977, 0.142, -10.374], [-4.164, -1.878, -10.303], [-4.965, 2.922, -9.866], [-0.002, 2.864, -9.864], [-3.526, -0.025, -9.241], [-0.757, 7.31, -9.142], [-0.868, 4.499, -9.072], [-5.742, -1.49, -8.97], [-0.982, 1.354, -9.008], [-3.486, 5.643, -8.907], [-6.007, 1.448, -8.975], [-5.79, 4.429, -8.91], [-3.243, 2.757, -8.895], [-2.515, 4.311, -8.077], [-5.023, 0.062, -8.082], [-7.447, 4.314, -8.047], [-4.98, 5.715, -7.621], [-7.47, 1.46, -7.648], [-2.497, 1.508, -7.612], [-1.702, 5.655, -6.756], [-1.564, 0.038, -6.764], [-4.254, -1.318, -6.724], [-4.212, 1.306, -6.733], [-1.707, 3.017, -6.721], [-6.528, 0.026, -6.728], [-6.712, -2.993, -6.7], [-6.755, 2.993, -6.694], [-4.011, 4.319, -6.648], [0.012, 2.892, -5.891], [-2.502, -1.43, -5.948], [-4.996, 2.871, -5.893], [-4.974, -0.014, -5.298], [-7.483, -4.31, -5.274], [-2.501, 4.322, -5.284], [-3.246, -0.127, -4.479], [-0.759, 1.57, -4.473], [-3.47, 2.871, -4.469], [-5.75, 4.184, -4.461], [-3.245, 5.893, -4.475], [-5.968, -1.434, -4.47], [-0.763, 4.192, -4.473], [-5.736, 1.561, -4.484], [-0.985, 7.199, -4.482], [-2.492, 1.439, -3.657], [-4.984, -2.878, -3.657], [0.0, 5.755, -3.657], [0.0, 2.878, -3.064], [-2.492, -1.439, -3.064], [-4.984, 2.878, -3.064], [-6.72, 0.128, -2.24], [-1.736, 2.75, -2.24], [-6.498, -2.878, -2.24], [-1.736, 0.128, -2.24], [-4.228, -1.567, -2.24], [-1.513, 5.755, -2.24], [-4.228, 4.445, -2.24], [-6.72, 2.75, -2.24], [-4.005, 1.439, -2.24], [-4.984, 0.0, -1.417], [-7.476, -4.316, -1.417], [-2.492, 4.316, -1.417], [-2.492, 1.439, -0.823], [-4.984, 5.755, -0.823], [-7.476, 1.439, -0.823], [-0.757, 1.311, 0.0], [-5.741, -1.311, 0.0], [-0.979, 4.316, 0.0], [-3.249, 5.627, 0.0], [-0.757, 7.322, 0.0], [-3.471, 0.0, 0.0], [-5.741, 1.311, 0.0], [-3.249, 3.006, 0.0], [-5.963, 4.316, 0.0], [0.0, 2.878, 0.823], [-2.492, -1.439, 0.823], [-4.984, 2.878, 0.823], [-4.984, 0.0, 1.417], [-7.476, -4.316, 1.417], [-2.492, 4.316, 1.417], [-4.228, 1.567, 2.24], [-6.72, -0.128, 2.24], [-4.005, -1.439, 2.24], [-6.72, -2.75, 2.24], [-1.736, -0.128, 2.24], [-6.498, 2.878, 2.24], [-1.736, 5.884, 2.24], [-4.228, 4.188, 2.24], [-1.513, 2.878, 2.24], [-2.492, 1.439, 3.064], [-4.984, -2.878, 3.064], [0.0, 5.755, 3.064], [0.0, 2.878, 3.657], [-2.492, -1.439, 3.657], [-4.984, 2.878, 3.657], [-5.742, -1.567, 4.494], [-3.245, 0.129, 4.487], [-5.96, 1.432, 4.489], [-0.761, 7.061, 4.481], [-5.743, 4.447, 4.487], [-0.98, 1.444, 4.49], [-3.246, 2.752, 4.493], [-0.755, 4.442, 4.49], [-3.47, 5.76, 4.491], [-4.975, -0.002, 5.317], [-7.486, -4.322, 5.292], [-2.491, 4.322, 5.307], [-2.49, 1.454, 5.907], [-4.99, -2.875, 5.903], [0.009, 5.738, 5.894], [-6.731, 3.004, 6.697], [-4.001, 4.31, 6.711], [-4.23, 1.306, 6.726], [-1.522, 0.013, 6.726], [-4.233, -1.307, 6.737], [-1.717, 5.62, 6.733], [-6.728, -2.995, 6.739], [-1.719, 3.016, 6.759], [-6.5, -0.012, 6.754], [-5.004, 2.878, 7.484], [-2.49, -1.444, 7.529], [-7.464, -1.438, 7.605], [0.003, 0.044, 8.121], [-2.481, 4.312, 8.145], [-5.002, -0.034, 8.18], [-3.251, 5.876, 8.915], [-5.75, 4.177, 8.925], [-3.434, 2.828, 8.938], [-5.776, 1.531, 8.962], [-3.268, -0.108, 9.0], [-0.975, 7.262, 8.937], [-0.768, 1.587, 9.026], [-5.955, -1.47, 9.044], [-0.727, 4.201, 9.057], [-0.062, 5.84, 9.788], [-4.962, 5.7, 9.884], [-2.487, 1.438, 9.853], [-4.918, 2.816, 10.243], [-2.537, -1.396, 10.332], [-0.032, 2.912, 10.472], [-4.322, 4.323, 11.117], [-1.463, 5.88, 11.12], [-4.07, -1.799, 11.28], [-6.569, 2.55, 11.195], [-1.798, 0.136, 11.25], [-6.6, -2.898, 11.312], [-4.081, 1.478, 11.349], [-1.756, 2.846, 11.373], [-6.521, -0.292, 11.66], [0.013, 8.414, 12.066], [-2.654, 4.654, 12.078], [-5.82, 1.265, 12.611], [-5.449, -1.825, 12.653], [-2.56, 1.448, 12.71], [-1.331, 6.121, 14.177], [-5.12, 3.936, 14.144], [-0.144, -0.368, 14.724], [-4.016, 1.76, 14.807], [-0.022, 4.006, 14.832], [-3.813, 5.951, 14.844], [-2.559, 3.833, 15.504], [-2.717, -0.385, 15.482], [-6.404, -2.527, 15.606], [-6.396, 1.791, 15.694], [-5.124, -0.407, 16.718], [-1.407, 1.731, 16.673], [-5.149, 3.935, 16.762], [-1.424, 6.107, 16.756], [-0.164, 3.922, 17.598], [-3.87, 1.755, 17.636], [-0.194, -0.366, 17.631], [-3.888, -2.557, 17.633], [-6.396, 1.776, 18.644], [-2.646, 3.922, 18.626], [-6.39, -2.552, 18.625], [-2.657, -0.403, 18.646], [-1.398, 1.777, 19.593], [-5.155, -0.4, 19.584], [-1.404, 6.075, 19.63], [-5.14, 3.926, 19.602], [-0.153, 3.915, 20.583], [-3.898, 1.767, 20.591], [-0.154, -0.379, 20.596], [-3.903, -2.555, 20.598], [-2.662, -0.386, 21.563], [-6.375, -2.561, 21.588], [-2.664, 3.912, 21.582], [-6.379, 1.768, 21.571]]}}], "notes_on_the_results": {"notes": ["in cell 1 one or more of the contact's atoms have at least four O neighbours, as in their oxide, which the mixed layer's thickness can miss; the barrier is that of this reacted interface", "at electron barriers under 0.27 eV the Fermi level is inside r²SCAN's own conduction band, whose electrons may hold the barrier up", "in its cell the two crystals have mixed, so the interface isn't abrupt: the barrier there is that of the mixed layer found, and not of the contact's own crystal and face, and the interface energy includes the heat of that reaction, as far as this thin cell and short search let it go", "the search could add or remove atoms at the chemical potentials given, as if from a reservoir, and the interface energy includes what that gained; had the two crystals been their only source, with pure elements left over, the same cells would give −0.65 J/m², or less if those elements reacted in turn"]}, "run_times": ["structure search with the learned potential PET-MAD (204 atoms): 1,099 s on 16 vCPUs (AMD EPYC).", "r²SCAN relaxation in our DFT code (204 atoms): 221 s on 16 vCPUs (AMD EPYC).", "r²SCAN single point in our DFT code (204 atoms): 1,289 s on 16 vCPUs (AMD EPYC)."]}